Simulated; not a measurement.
{"defect": "a vacancy of O", "place": "1.1 Å from the electrode's outer plane at interface 1", "stack": "amorphous Al₂O₃ between Mo(110) electrodes", "series": ["A vacancy of O, in a stack of amorphous Al₂O₃ between Mo(110) electrodes, by its depth", "A vacancy of O at the interface, for amorphous Al₂O₃ between electrodes, by the electrode"], "model": "The clean cell has 245 atoms and an area of 112 Å², with sides of 10.3 and 10.9 Å. It repeats the electrode and the oxide with no vacuum, so it's a shorted capacitor with two interfaces, whose outer planes of metal are 18.4 Å apart. The electrode is 5 atomic planes of bcc Mo(110). It has r²SCAN's lattice. The oxide has its exact formula, with no further oxygen for the electrode. So thin a glass lies partly in layers along the electrodes. The learned potential PET-MAD melted the oxide and cooled it over 19 ps to its bulk's density, with springs that kept the electrode whole and the layers from mixing. r²SCAN took the lowest of 3 such stacks, moved oxygen between its faces and its middle to let out a frozen charge, tried 56 local disturbances on it (none of the last round lowered it by over 0.06 eV), and relaxed its atoms and period. It is one model, and a real interface has many structures. A barrier comes from a straight line through the oxide's inner potentials, extended towards the metal, though in a glass they can bend. ", "method": "Plane-wave PAW DFT, with waves that fade out about a cutoff of 510 eV and end at 561, a shifted 2×2×1 k-mesh and 0.2 eV of Gaussian smearing, extrapolated to none. The meta-GGA r²SCAN relaxed all the atoms. The screened hybrid HSE06, the meta-GGA LAK and the GGA PBEsol are single points on its structures. Each functional's last run had a search for lower electronic states, and a free spin unless a note says otherwise. A hybrid gives the oxide the widest gap of these, and is the least suited to the metal. The learned potential PET-MAD relaxed 12 starts at this site. r²SCAN relaxed 3 of the resulting forms. Before r²SCAN's lowest form was chosen, another learned potential relaxed 64 distortions of the best so far, which gave no new form to try. The lattice is the clean stack's. Every formation energy includes r²SCAN's step to a 4×4×1 mesh, which is +0.01 eV. The oxide's band edges are its bulk's in the same functional, lined up by the potential at its inner atoms. A glass's lie in the tails of its bands. The cell is neutral, so any charge on the defect comes from the electrodes, whose Fermi level sets it. Every value is for this cell's 8.9 × 10¹³ defects per cm², with no correction to a lone defect. Inside the oxide that density favours smaller charges, lowers a positive defect's levels and raises a negative one's. No value has vibrations or temperature.", "known_errors": "Against 10 measured barriers for electrons, in stacks with stoichiometric interfaces, HSE06 was 1.34 eV off on average (42% of their size), mostly too low. That failed our check, as it did no better between like cases than predicting no change. Against 8 measured barriers for electrons, in stacks with oxidised interfaces, HSE06 was 0.80 eV off on average (25% of their size), mostly too low. That failed our check, as it did no better between like cases than predicting no change. A defect's shift of the barrier had the measured sign in 9 of 9 cases in HSE06, as a median over sites, though 7 of those medians were under 0.1 eV. No formation energy or size of a shift was checked. Where this model's barriers differ from a real gate's, a defect inside the oxide can take another charge there, and its energy differs by about its charge times that. In r²SCAN, doubling the cell's area (at one k-point) lowered the formation energies of charged defects inside the oxide by 0.07 to 0.21 eV in HfO₂ (four cases, averaging 3.5% of their mean size) and by 0.4 to 0.5 eV in SiO₂ (three, 23%). It moved two in amorphous Al₂O₃ by −0.1 and +0.7 eV, the second of which had rebuilt the small cell's glass, and two at an interface by up to 0.06 eV. A harder search, from other random starts, agreed within 0.02 eV in 22 of 23 sampled cases, and lowered one O vacancy in a glass by 1.4 eV (23%). Both used only PET-MAD. Further starts from another learned potential lowered 5 of 50 cases by over 0.1 eV, by a median of 0.4 eV (19%) and up to 4.8, and the method says whether this case had those. No search annealed, so a lower form can still be missed, above all in a glass.", "conventions": "A formation energy exchanges atoms with O₂ molecules. Edges and peaks count from the Fermi level, and the near atoms' places from the defect, with z rising through the oxide from interface 1 to 2. The barrier runs from the Fermi level to the oxide's conduction edge. The bands' shift fades towards a far electrode because the two are shorted. The barrier's shift follows that of the bands back to the nearer interface, and a positive one raises the electrode's effective work function. A peak is one in the density of Kohn–Sham states on the oxide's atoms near the defect, between −5 and +2.8 eV, and isn't a charge transition level. An orbital of both spins that lay wholly on those atoms would count as two states. The energy of moving this site's O atom elsewhere is the vacancy's formation energy plus that of the O in its new place, in a separate cell with r²SCAN's structure, so the two don't interact. A negative scavenging energy means that the electrode's interior would take it. An O that is added at the interface often takes another's site and pushes that one along it or into the oxide, so its energy depends on this model's structure.", "the_site_in_the_clean_stack_in_r²SCAN": [{"atom": "O181", "bonds_angstrom": ["Al 1.80", "Mo 2.03", "Mo 2.04", "Mo 2.12"], "bader_charge": -1.36}], "formation_energy_eV": {"HSE06": 4.02, "LAK": 4.13, "r²SCAN": 4.21, "PBEsol": 3.98}, "scavenging_energies_eV": {"between the electrode's inner atoms": {"HSE06": 3.62, "LAK": 3.45, "r²SCAN": 3.45, "PBEsol": 3.19}}, "moving_its_O_to_the_nearer_interface_eV": {"HSE06": -0.13, "LAK": -0.26, "r²SCAN": -0.31, "PBEsol": -0.23}, "electron_barrier_of_the_clean_interface_eV": {"HSE06": 1.88, "LAK": 1.63, "r²SCAN": 1.53, "PBEsol": 1.1}, "shift_of_that_barrier_eV": {"HSE06": 0.06, "LAK": 0.07, "r²SCAN": 0.06, "PBEsol": 0.06}, "agreement_of_the_functionals": {"formation_energy": "the same sign in all, with a spread of 0.23 eV, or 6% of its mean size", "shift_of_the_barrier": "the same sign in all, with a spread of 0.01 eV, or 16% of its mean size"}, "relaxed_structure": {"r²SCAN": {"bonds_angstrom": {"Al243": {"O133": 1.8, "O206": 1.87, "O196": 1.87, "O201": 2.01, "Mo72": 3.11}, "Mo75": {"O169": 2.12, "Mo71": 2.64, "Mo74": 2.66, "Mo55": 2.68, "Mo68": 2.69, "Mo58": 2.72, "Mo79": 2.74, "Mo70": 3.1, "Mo51": 3.14, "Mo72": 3.16, "Mo62": 3.17}, "Mo68": {"O133": 2.18, "Mo72": 2.65, "Mo75": 2.69, "Mo56": 2.74, "Mo65": 2.76, "Mo69": 2.79, "Mo51": 2.82, "Mo71": 3.15, "Mo73": 3.15, "Mo55": 3.16, "Mo52": 3.23}, "Mo72": {"Al199": 2.64, "Mo73": 2.65, "Mo68": 2.65, "Mo76": 2.7, "Mo55": 2.78, "Mo60": 2.81, "Mo79": 2.89, "Al136": 3.1, "Al243": 3.11, "Mo56": 3.13, "Mo75": 3.16, "Mo77": 3.18, "Mo59": 3.23}}, "distances_across_the_vacancy_angstrom": {"Mo68–Mo72": {"now": 2.65, "clean": 2.85}, "Mo75–Mo68": {"now": 2.69, "clean": 2.89}, "Al243–Mo68": {"now": 2.91, "clean": 3.16}, "Mo75–Mo72": {"now": 3.16, "clean": 3.3}, "Al243–Mo75": {"now": 3.26, "clean": 3.45}, "Al243–Mo72": {"now": 3.11, "clean": 3.45}}, "new_bonds_between_host_atoms_angstrom": {"Mo72–Al243": 3.11}, "largest_move_of_a_host_atom_angstrom": {"within 5 Å": 0.25, "beyond": 0.1}, "near_atoms_angstrom": {"Al243": [-0.27, 0.12, 1.57], "Mo68": [-1.11, 1.14, -1.02], "Mo75": [1.52, 0.54, -1.12], "Mo72": [-0.9, -1.5, -1.01], "O133": [-1.55, 1.3, 1.11], "O201": [0.82, -1.54, 1.89], "O196": [1.31, 0.97, 2.09], "O169": [2.61, -0.62, 0.29], "Mo79": [1.91, -2.17, -1.16], "Al238": [2.39, -0.5, 2.18], "Al199": [-2.17, -2.26, 1.17], "Mo55": [0.35, -0.51, -3.29], "O206": [-0.93, -0.21, 3.29], "Al136": [0.63, -3.21, 1.08], "Mo71": [1.29, 3.15, -1.34], "Mo73": [-3.48, -0.92, -1.17], "Al148": [-1.8, 2.9, 1.65], "Mo56": [-2.29, 0.14, -3.28], "Mo51": [0.08, 2.18, -3.37], "Mo74": [4.11, -0.04, -1.09], "Mo65": [-1.4, 3.88, -1.23], "Mo76": [-0.58, -4.18, -1.07], "Mo69": [-3.81, 1.77, -1.24], "Mo58": [2.75, 1.47, -3.36], "Mo62": [2.99, -1.21, -3.31], "Mo59": [0.57, -3.23, -3.3], "Mo60": [-2.05, -2.59, -3.33], "Mo70": [3.86, 2.56, -1.07], "Mo77": [-3.28, -3.59, -1.14], "Mo52": [-2.53, 2.9, -3.33]}}}, "electrons": {"HSE06": {"oxide_edges_nearest_the_defect_in_the_clean_stack_eV": {"valence": -3.56, "conduction": 1.88}, "those_edges_as_the_layer_of_defects_shifts_them_eV": {"valence": -3.55, "conduction": 1.89}, "peaks_that_it_adds_in_that_gap": "none found", "bader_electrons_gained_by_the_electrode": 1.14, "bader_charges": {"Al243": 2.31, "Mo75": 0.26, "Mo68": 0.14, "Mo72": -0.5}, "their_changes_from_the_clean_stack": {"Al243": -0.27, "Mo75": -0.34, "Mo68": -0.33, "Mo72": -0.43}, "spin_on_the_near_atoms_muB": 0.0, "shift_of_the_oxide's_bands_eV_by_distance_from_that_interface": {"4 Å": 0.01, "7 Å": 0.04, "10 Å": 0.03, "12 Å": 0.04, "15 Å": 0.01}}, "LAK": {"oxide_edges_nearest_the_defect_in_the_clean_stack_eV": {"valence": -2.86, "conduction": 1.63}, "those_edges_as_the_layer_of_defects_shifts_them_eV": {"valence": -2.84, "conduction": 1.64}, "peaks_that_it_adds_in_that_gap": "none found", "bader_electrons_gained_by_the_electrode": 1.19, "bader_charges": {"Al243": 2.28, "Mo75": 0.26, "Mo68": 0.13, "Mo72": -0.46}, "their_changes_from_the_clean_stack": {"Al243": -0.31, "Mo75": -0.33, "Mo68": -0.34, "Mo72": -0.46}, "spin_on_the_near_atoms_muB": 0.0, "shift_of_the_oxide's_bands_eV_by_distance_from_that_interface": {"4 Å": 0.02, "7 Å": 0.04, "10 Å": 0.04, "12 Å": 0.04, "15 Å": 0.01}}, "r²SCAN": {"oxide_edges_nearest_the_defect_in_the_clean_stack_eV": {"valence": -2.84, "conduction": 1.53}, "those_edges_as_the_layer_of_defects_shifts_them_eV": {"valence": -2.83, "conduction": 1.54}, "peaks_that_it_adds_in_that_gap": "none found", "bader_electrons_gained_by_the_electrode": 1.1, "bader_charges": {"Al243": 2.29, "Mo75": 0.26, "Mo68": 0.15, "Mo72": -0.47}, "their_changes_from_the_clean_stack": {"Al243": -0.29, "Mo75": -0.33, "Mo68": -0.32, "Mo72": -0.42}, "spin_on_the_near_atoms_muB": 0.0, "shift_of_the_oxide's_bands_eV_by_distance_from_that_interface": {"4 Å": 0.01, "7 Å": 0.04, "10 Å": 0.03, "12 Å": 0.03, "15 Å": 0.01}}, "PBEsol": {"oxide_edges_nearest_the_defect_in_the_clean_stack_eV": {"valence": -2.52, "conduction": 1.1}, "those_edges_as_the_layer_of_defects_shifts_them_eV": {"valence": -2.5, "conduction": 1.11}, "peaks_that_it_adds_in_that_gap": "none found", "bader_electrons_gained_by_the_electrode": 1.0, "bader_charges": {"Al243": 2.23, "Mo75": 0.25, "Mo68": 0.16, "Mo72": -0.4}, "their_changes_from_the_clean_stack": {"Al243": -0.3, "Mo75": -0.32, "Mo68": -0.3, "Mo72": -0.37}, "spin_on_the_near_atoms_muB": 0.0, "shift_of_the_oxide's_bands_eV_by_distance_from_that_interface": {"4 Å": 0.01, "7 Å": 0.04, "10 Å": 0.03, "12 Å": 0.03, "15 Å": 0.01}}}, "run_times": ["search of the defect's forms with the learned potential PET-MAD, 3 runs (244 to 246 atoms): 175 to 590 s each on 16 vCPUs (AMD EPYC).", "relaxation with r²SCAN, 16 runs (244 to 246 atoms): 64 to 583 s each on 16 vCPUs (AMD EPYC, Intel Xeon).", "single point with r²SCAN, 8 runs (244 to 246 atoms): 315 to 1,343 s each on 16 vCPUs (AMD EPYC, Intel Xeon).", "relaxations with a learned potential, and not DFT, 3 runs (244 to 246 atoms): 9 to 17 s each on one shared H100.", "single point with HSE06, 3 runs (245 to 246 atoms): 140 to 169 s each on one H200.", "single point with HSE06 (244 atoms): 132 s on one H100.", "single point with LAK, 4 runs (244 to 246 atoms): 856 to 1,866 s each on 16 vCPUs (AMD EPYC).", "single point with PBEsol, 4 runs (244 to 246 atoms): 399 to 832 s each on 16 vCPUs (AMD EPYC, Intel Xeon).", "survey of an interstitial's places with the learned potential PET-MAD, 2 runs (246 atoms): 113 to 163 s each on 16 vCPUs (AMD EPYC)."]}